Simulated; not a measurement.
{"formula": "Gd2YMg3AgAu2", "space_group": "Amm2", "property": "plasma frequency and Fermi velocity", "method": {"name": "r²SCAN", "program": "The DFT code and BoltzTraP2 26.3.1", "known_error": "In our tests on 28 metals, its plasma frequencies missed the measured ones by 13% in the median and were mostly too high, most of all in the magnets Fe and FeSn, at 1.7 and 2.6 times the measured."}, "notes": ["BoltzTraP2 interpolated the bands from 4426 irreducible k-points. The sums over the Fermi surface are at 300 K, without spin–orbit coupling. The plasma frequency is Drude's, unscreened. All electrons are taken to have one mean free path λ, which isn't calculated. Correlations that make electrons heavier are left out.", "These are the figures of the magnetic order that is given, and can change much with that order.", "The remaining notes are on the crystal's structure and ground state.", "r²SCAN can choose the wrong magnetic order in a metal."], "values": {"plasma_frequency_eV": 2.48, "rms_fermi_velocity_1e5_m_per_s": 2.81, "resistivity_times_mean_free_path_1e-16_ohm_m2": 25.0, "lowest_plasma_frequency_eV": 2.35, "highest_plasma_frequency_eV": 2.65, "resistivity_times_mean_free_path_along_best_axis_1e-16_ohm_m2": 21.4, "resistivity_times_mean_free_path_along_worst_axis_1e-16_ohm_m2": 31.7}, "structure": {"cell": {"a": 4.074, "b": 13.284, "c": 7.709}, "sites": [["Gd", "4d", 0, 0.2082, 0], ["Y", "2a", 0, 0, 0.3765], ["Mg", "2b", 0.5, 0, 0.04], ["Mg", "4e", 0.5, 0.1228, 0.6678], ["Ag", "2a", 0, 0, 0.7923], ["Au", "4e", 0.5, 0.1659, 0.293]], "relaxed_in": "r²SCAN", "starting_structure": "a calculated one from the Open Quantum Materials Database"}, "ground_state": {"method": "r²SCAN", "program": "dft", "energy_above_hull_meV_per_atom": 0, "magnetic_order": "antiferromagnetic"}, "notes_on_the_results": {"notes": ["The plasma frequency is 2.65 eV along a, 2.43 along b and 2.35 along c, with a root mean square of 2.48. On their own k-mesh, these sums have 0.69 states per eV and atom at the Fermi level.", "The resistivity times λ is 21.4 × 10⁻¹⁶ Ω m² along a, 24.0 along b and 31.7 along c, with a harmonic mean of 25.0."]}, "run_times": {"this_property": ["r²SCAN single point with band energies, 22 runs (18 atoms, 240 k-points, spin-polarised): from 1.9 min (bands at 38 k-points) to 8.3 min (bands at 492 k-points) on 16 vCPUs, summing to 1.9 h.", "BoltzTraP2, band interpolation and Boltzmann transport, 5 runs (18 atoms, 20 bands): from 3 s (38 irreducible k-points) to 25 s (1,586 irreducible k-points) on 4 vCPUs (AMD EPYC), summing to 47 s.", "BoltzTraP2, band interpolation and Boltzmann transport (18 atoms, 20 bands, 4,426 irreducible k-points): 87 s on 32 vCPUs (AMD EPYC).", "Together these used 31 vCPU-hours."]}}